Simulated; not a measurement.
{"formula": "C10H6O2N2F6", "space_group": "P-1", "property": "refractive index and optical absorption", "method": {"name": "r²SCAN+rVV10 by independent particles, moved to HSE06's gap, without excitons, local fields, phonons or spin–orbit coupling", "program": "dft", "known_error": "In our tests on three crystals of molecules or rare-gas atoms the refractive index was 6 to 9% too high, partly because their relaxed cells are denser than the measured ones."}, "notes": ["Local fields, which are strong in a molecule or a molecular ion, would lower the index most along its bonds, and can halve the birefringence, though they hardly changed a carbonate's.", "The onsets rest on HSE06's gap, which is too narrow in such crystals, and leave out excitons, which lower a real edge and so take back much of that error, or reverse it. In our two tests, that gap lay 0.3 and 0.4 eV above the measured edge of absorption.", "The remaining notes are on the crystal's structure and ground state.", "In a crystal of molecules, the gap in r²SCAN+rVV10 was typically 35 to 45% narrower than by G₀W₀ in our tests."], "values": {"refractive_index_at_long_wavelengths": 1.72, "electronic_permittivity": 2.95, "refractive_index_at_589_nm": 1.77, "refractive_index_at_589_nm_by_polarisation": {"at 43° from b": 1.49, "at 38° from a": 1.78, "at 48° from b": 2.01}, "birefringence_at_long_wavelengths": 0.428, "birefringence_at_589_nm": 0.514, "abbe_number": 17, "onset_of_direct_absorption_at_1_per_μm_eV": 4.18, "onset_above_band_gap_eV": 0.16, "onset_of_direct_absorption_at_10_per_μm_eV": 4.21, "direct_absorption_at_589_nm_per_μm": 0, "efficiency_of_an_ideal_solar_cell_0.5_μm_thick_by_direct_absorption_percent": 0.0}, "structure": {"cell": {"a": 5.079, "b": 5.027, "c": 9.766, "alpha": 93.91, "beta": 91.66, "gamma": 90.99}, "sites": [["C", "2i", 0.0192, 0.2027, 0.1047], ["C", "2i", 0.1894, 0.982, 0.9005], ["C", "2i", 0.1875, 0.7522, 0.3802], ["C", "2i", 0.2091, 0.1838, 1.0043], ["C", "2i", 0.2401, 0.5403, 0.2627], ["H", "2i", 0.1535, 0.5408, 0.7512], ["H", "2i", 0.3362, 0.9691, 0.8223], ["H", "2i", 0.37, 0.3265, 1.0056], ["O", "2i", 0.4681, 0.508, 0.229], ["N", "2i", 0.0249, 0.4072, 0.2112], ["F", "2i", 0.0673, 0.184, 0.612], ["F", "2i", 0.264, 0.6618, 0.501], ["F", "2i", 0.3272, 0.9748, 0.3632]], "relaxed_in": "r²SCAN+rVV10", "starting_structure": "a measured one from the Crystallography Open Database"}, "ground_state": {"method": "r²SCAN+rVV10", "program": "dft", "energy_above_hull_meV_per_atom": 213, "magnetic_order": "none"}, "notes_on_the_results": {"notes": ["Every transition is moved up by 0.80 eV, which makes the least direct gap 4.18 eV, as in HSE06. The band gap in HSE06 is 4.03 eV, and without phonons nothing is absorbed between the two.", "The transition across r²SCAN+rVV10's least direct gap, at Γ, is allowed: its Kane energy 2|p|²/m is 1.37 eV, as a mean over polarisations.", "Some polarisation reaches 1 per μm at 4.18 eV, and at 4.97 eV all of them do, a spread of 0.79 eV. The first polarisation lies at 47° from c and the last at 35° from b, 87° apart.", "Up to 11 eV, the mean ε₂, smoothed by 0.1 eV, has 7 peaks, of which the lowest in energy and the most prominent are 6.6 at 4.4 eV, 1.7 at 5.0 eV, 2.3 at 6.2 eV and 1.8 at 7.0 eV.", "The remaining notes are on the crystal's structure and ground state.", "Its volume ends 10% smaller and its cell's b ends 7% shorter than in the measured structure from which it began. The calculation leaves out thermal and zero-point expansion."]}, "run_times": {"this_property": ["HSE06 single point with band energies (26 atoms, 24 k-points, bands at 6 k-points): 17 s on 16 vCPUs (AMD EPYC).", "r²SCAN+rVV10 single point with independent-particle optics (26 atoms, 64 k-points, 117 bands, k·p interpolation between the k-points): 14 s on 16 vCPUs (AMD EPYC).", "r²SCAN+rVV10 single point with independent-particle optics (26 atoms, 64 k-points, 1 k-point for the optics, 37 empty bands): 13 s on 16 vCPUs (AMD EPYC).", "Together these used 12 vCPU-minutes."]}}